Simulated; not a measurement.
{"film": "amorphous SiO₂ of ordinary density, built by bond switching", "guest": "Fe", "charge": "+1", "method": "Plane-wave PAW DFT in our DFT code, at Γ, in fixed periodic cells with one added atom of the guest. Many starts were proposed by a learned potential, and r²SCAN found every structure here, with a cutoff of 330 eV, coarse grids and a held total spin. Energies are single points at those structures, with a free spin and the program's search for lower electronic states, in r²SCAN, r²SCAN+rVV10 and PBEsol at 570 eV, and in HSE06 and DD-PBE0 at 510 eV. (The cutoffs are smooth, and the program's warnings quote their upper ends, 10% higher.) Another method may prefer another site, spin or path than r²SCAN's. DD-PBE0 is PBE0 with 1/ε∞ of exact exchange, here 0.47. A full shell with a wide gap was tested for a magnetic state only in r²SCAN. There is no spin–orbit coupling, and no thermal or zero-point term. A cell's highest filled and lowest empty Kohn–Sham levels are given where they lie at the guest, shifted for its images, which can put them outside the gap.", "cells": "The film is modelled by 5 periodic cells, with no surface, which were chosen from 12 for a low energy and a wide gap. Each was built from chosen groups, with no dangling bond, by Wooten, Winer and Weaire's bond switching on our own rough springs, at a chosen 2.2 g/cm³, so its chemistry is assumed, and a deposited film has more defects. The learned potential PET-MAD-S 1.6 then relaxed each, with or without a brief anneal, and kept whichever of 50 or more local disturbances lowered it, and r²SCAN+rVV10 relaxed it to zero stress. This record uses 2 of them.", "check_against_measurements": "This film and charge haven't been checked. In the method's main check, which it missed, singly charged ions' barriers in SiO₂ and As₂Se₃ were about a quarter too low. Six looser comparisons were from 56% too low to 31% too high, and four disputed or doubtful measurements were missed by factors of 2 to 9.", "known_errors": "Cells' barriers scatter by a median 21% of their mean. A missed chain leaves a barrier too high, and a missed site too low. Searched twice as hard from another seed, 11 barriers under 2.8 eV moved by a mean of 7% (37% at worst). Higher ones are usually too high: 11 moved by a mean of 12% (39% at worst), mostly downwards. The RPA, at r²SCAN's structures, differed from 113 full shells' barriers by a mean of 4%, and VASP's r²SCAN from 14 barriers by 1%. In cells four times as large, 9 barriers at charge +1 moved by a mean of 1.4%, and 3 other saddles weren't found again. Real films have rarer and deeper traps, and other defects, than a few small cells do.", "film_alone": {"atoms_in_a_cell": {"Si": 36, "O": 72}, "density_g_per_cm3": 2.27, "r²SCAN_permittivity_at_Γ_as_a_median_of_three_cells": {"static": 3.81, "optical": 2.13}, "gap_at_Γ_eV": {"r²SCAN": 6.45, "r²SCAN+rVV10": 6.32, "PBEsol": 5.72, "HSE06": 7.55, "DD-PBE0": 10.63}}, "definitions": "A cell's barrier is the highest top on the lowest chain of hops found that takes the guest from its lowest site to a site at least 10 Å away, and counts from the lowest site. The search, in r²SCAN, pulled the guest from the low sites in many directions, ran elastic bands between some of them, converged the saddles that mattered, and relaxed to both sides of each. The other methods were run only at the first site and r²SCAN's one or two highest tops, so they can miss their own highest. It's that atom's own barrier, with no field and no other defect. The charge is the whole cell's, and the barrier has no correction for its images. The film's strain energy is that of its atoms as they stand, with the guest taken away, over the untouched film. Its lasting change compares the last site with the first, each emptied and relaxed. Two of the film's atoms count as bonded up to 0.33 Å over their covalent radii's sum, unless both are Si, Ge, B or P and they share two or more N, O or C neighbours. A bond is listed as broken or made only if their distance also changes by over 0.5 Å, and a metal's contacts with metals, Si or Ge aren't listed.", "this_charge's_mean_energy_over_the_stablest_at_mid-gap_eV": {"r²SCAN": 0.0, "HSE06": 0.0}, "mean_barrier_eV": {"r²SCAN": 0.73, "r²SCAN+rVV10": 0.73, "PBEsol": 0.73, "HSE06": 0.73, "DD-PBE0": 0.74}, "methods_spread_percent_of_r²SCAN's": 1, "methods_agree_on_the_cells'_order": true, "rates": {"about": "log₁₀ of the rate a second of such a move, from each method's mean barrier, with an assumed prefactor of 10¹³ a second, no field, and the film and the charge unchanged. An error of 0.2 eV is 1.5 powers of ten at 400 °C.", "100 °C": {"r²SCAN": 3.1, "r²SCAN+rVV10": 3.1, "PBEsol": 3.1, "HSE06": 3.1, "DD-PBE0": 3.0, "r²SCAN's_slowest_and_fastest_cells": [2.3, 3.9]}, "400 °C": {"r²SCAN": 7.5, "r²SCAN+rVV10": 7.5, "PBEsol": 7.5, "HSE06": 7.5, "DD-PBE0": 7.5, "r²SCAN's_slowest_and_fastest_cells": [7.1, 8.0]}}, "by_cell": {"cell 1": {"search": "217 pulls and 20 bands met 61 sites and 17 converged saddles, in 5,383 force calls, of which the last 3,702 gained little or nothing.", "barrier_eV": {"r²SCAN": 0.79, "r²SCAN+rVV10": 0.8, "PBEsol": 0.86, "HSE06": 0.78, "DD-PBE0": 0.84}, "r²SCAN": {"lowest_site": {"film's_bonds_changed": "none", "neighbours_Å": "O 2.04, O 2.10, O 2.20, O 2.20", "guest's_Bader_charge_e": 0.86, "cell's_moment_μB": 3.0, "guest's_Hirshfeld_moment_μB": 2.88, "highest_filled_level": {"over_the_film's_valence_edge_eV": 3.81, "share_on_the_guest": 0.89}, "film's_strain_energy_eV": 0.58, "atoms_within_3.6_Å_of_the_guest_xyz": "O 0.13 1.82 0.90; O 0.62 -0.08 -2.01; O -2.00 -0.42 0.80; O -0.32 -2.01 -0.84; Si 0.18 -1.63 -2.33; Si -2.90 0.71 -0.02; Si 1.58 2.17 1.62; O -2.67 0.63 -1.61; Si -0.03 -3.19 0.26; Si 0.68 1.27 -2.94; Si -1.11 2.96 0.88; O -1.04 -2.77 1.44; O -2.44 2.18 0.44; Si -2.43 -1.96 1.20; O 2.80 1.84 0.65; O 1.54 -3.00 0.59; O -0.69 2.11 -2.67"}, "highest_top": {"distance_from_the_lowest_site_Å": 7.8, "film's_bonds_changed_since_then": "none", "neighbours_Å": "O 2.10, O 2.11, O 2.42, O 2.42", "guest's_Bader_charge_e": 0.85, "cell's_moment_μB": 3.0, "guest's_Hirshfeld_moment_μB": 2.83, "highest_filled_level": {"over_the_film's_valence_edge_eV": 3.51, "share_on_the_guest": 0.92}, "lowest_empty_level": {"over_the_film's_valence_edge_eV": 5.07, "share_on_the_guest": 0.4}, "film's_strain_energy_eV": 0.65, "atoms_within_3.6_Å_of_the_guest_xyz": "O 1.54 0.52 1.33; O -1.36 -0.52 -1.54; O -2.09 -0.88 0.82; O 1.36 -1.89 0.66; Si -1.84 -1.74 -0.55; O 1.38 0.39 -2.18; O -0.63 1.93 -1.99; Si 1.60 2.16 1.09; Si 2.37 -0.90 1.45; Si 1.00 1.96 -1.93; O 1.55 2.45 -0.50; O -1.15 0.76 2.60; O -0.71 -2.90 -0.47; Si -1.65 0.77 -2.50; O 0.25 2.78 1.71; Si -2.41 -0.19 2.28; Si 0.78 -3.29 0.05"}, "hops": [{"top_eV": 0.47, "neighbours_at_the_top_Å": "O 1.96, O 2.09, O 2.24", "next_site_eV": 0.13, "neighbours_there_Å": "O 2.07, O 2.18, O 2.26", "guest_moves_Å": 2.6, "film's_largest_move_Å": 0.3}, {"top_eV": 0.52, "neighbours_at_the_top_Å": "O 2.04, O 2.07", "next_site_eV": 0.34, "neighbours_there_Å": "O 2.07, O 2.11, O 2.22, O 2.23", "guest_moves_Å": 3.4, "film's_largest_move_Å": 0.3, "lesser_sites_passed": 1}, {"top_eV": 0.77, "neighbours_at_the_top_Å": "O 2.12, O 2.20, O 2.41", "next_site_eV": 0.47, "neighbours_there_Å": "O 2.03, O 2.11, O 2.13, O 2.26", "guest_moves_Å": 2.6, "film's_largest_move_Å": 0.4, "lesser_sites_passed": 1}, {"top_eV": 0.72, "neighbours_at_the_top_Å": "O 2.05, O 2.14, O 2.31, O 2.39", "next_site_eV": 0.61, "neighbours_there_Å": "O 2.09, O 2.20, O 2.25, O 2.28, O 2.37", "guest_moves_Å": 1.5, "film's_largest_move_Å": 0.4}, {"top_eV": 0.79, "neighbours_at_the_top_Å": "O 2.10, O 2.11, O 2.42, O 2.42", "next_site_eV": 0.33, "neighbours_there_Å": "O 2.06, O 2.06, O 2.39", "guest_moves_Å": 3.8, "film's_largest_move_Å": 0.6, "lesser_sites_passed": 3}], "film's_bonds_changed_at_the_end": "none", "lasting_change_in_the_film_eV": 0.0}}, "cell 2": {"search": "276 pulls and 23 bands met 69 sites and 20 converged saddles, in 6,376 force calls, of which the last 3,660 gained little or nothing.", "barrier_eV": {"r²SCAN": 0.67, "r²SCAN+rVV10": 0.67, "PBEsol": 0.61, "HSE06": 0.68, "DD-PBE0": 0.63}, "r²SCAN": {"lowest_site": {"film's_bonds_changed": "none", "neighbours_Å": "O 1.99, O 2.04, O 2.38", "guest's_Bader_charge_e": 0.84, "cell's_moment_μB": 3.0, "guest's_Hirshfeld_moment_μB": 2.92, "highest_filled_level": {"over_the_film's_valence_edge_eV": 3.06, "share_on_the_guest": 0.86}, "lowest_empty_level": {"over_the_film's_valence_edge_eV": 5.12, "share_on_the_guest": 0.72}, "film's_strain_energy_eV": 0.6, "atoms_within_3.6_Å_of_the_guest_xyz": "O 0.86 -0.79 -1.61; O -0.14 1.04 1.75; O -2.21 0.21 0.85; O 2.78 -0.40 0.04; Si -1.64 0.58 2.32; Si 2.48 -0.40 -1.56; O -2.61 -1.41 -1.14; Si 0.05 -1.10 -3.03; Si 1.13 1.53 2.68; Si -3.37 -0.50 -0.04; O -0.88 0.18 -3.31; O 2.23 0.39 2.64"}, "highest_top": {"distance_from_the_lowest_site_Å": 10.1, "film's_bonds_changed_since_then": "none", "neighbours_Å": "O 2.00, O 2.18, O 2.20", "guest's_Bader_charge_e": 0.85, "cell's_moment_μB": 3.0, "guest's_Hirshfeld_moment_μB": 2.87, "highest_filled_level": {"over_the_film's_valence_edge_eV": 3.39, "share_on_the_guest": 0.89}, "film's_strain_energy_eV": 0.64, "atoms_within_3.6_Å_of_the_guest_xyz": "O 0.01 1.56 1.26; O -1.23 -1.32 -1.22; O 0.17 -2.08 0.69; Si -0.10 -2.45 -0.88; O 0.95 2.07 -1.60; O 1.20 -1.98 -1.68; Si 1.59 1.64 1.78; O -1.33 1.03 -2.37; O -2.20 0.44 1.85; Si -2.22 -0.23 -1.94; Si -1.54 1.90 1.77; O 2.48 1.82 0.45; O 2.04 0.28 2.53; Si -0.47 2.40 -2.32; O -3.34 0.21 -0.87"}, "hops": [{"top_eV": 0.32, "neighbours_at_the_top_Å": "O 2.16, O 2.29, O 2.38, O 2.39", "next_site_eV": 0.08, "neighbours_there_Å": "O 2.15, O 2.18, O 2.19, O 2.41, O 2.56", "guest_moves_Å": 3.2, "film's_largest_move_Å": 0.3, "lesser_sites_passed": 3}, {"top_eV": 0.61, "neighbours_at_the_top_Å": "O 2.00, O 2.01, O 2.25", "next_site_eV": 0.42, "neighbours_there_Å": "O 2.07, O 2.12, O 2.19, O 2.27", "guest_moves_Å": 2.8, "film's_largest_move_Å": 0.2, "lesser_sites_passed": 1}, {"top_eV": 0.61, "neighbours_at_the_top_Å": "O 2.00, O 2.02, O 2.20, O 2.46", "next_site_eV": 0.34, "neighbours_there_Å": "O 1.92, O 2.04, O 2.09", "guest_moves_Å": 2.6, "film's_largest_move_Å": 0.3}, {"top_eV": 0.65, "neighbours_at_the_top_Å": "O 1.92, O 1.94", "next_site_eV": 0.08, "neighbours_there_Å": "O 1.99, O 2.01", "guest_moves_Å": 4.0, "film's_largest_move_Å": 0.3, "lesser_sites_passed": 2}, {"top_eV": 0.51, "neighbours_at_the_top_Å": "O 2.15, O 2.17, O 2.28, O 2.35, O 2.40", "next_site_eV": 0.22, "neighbours_there_Å": "O 2.01, O 2.05, O 2.14, O 2.23", "guest_moves_Å": 6.2, "film's_largest_move_Å": 0.3, "lesser_sites_passed": 5}, {"top_eV": 0.67, "neighbours_at_the_top_Å": "O 2.00, O 2.18, O 2.20", "next_site_eV": 0.52, "neighbours_there_Å": "O 2.22, O 2.25, O 2.38, O 2.45, O 2.49, O 2.54, Si 2.62", "guest_moves_Å": 2.0, "film's_largest_move_Å": 0.2}], "film's_bonds_changed_at_the_end": "none", "lasting_change_in_the_film_eV": 0.0}}}, "run_times": ["further relaxations at one charge, in r²SCAN at the searches' cutoff, in our DFT code, 2 runs (109 atoms): 205 to 211 s each on one H100.", "a stretch of the search for hops, in r²SCAN at the searches' cutoff, in our DFT code, 2 runs (109 atoms): 2,764 to 3,185 s each on one H100.", "single points in r²SCAN, with the search for lower states, in our DFT code, 6 runs (108 to 109 atoms): 127 to 973 s each on 8 vCPUs (AMD EPYC 9755).", "single points in r²SCAN, then r²SCAN+rVV10, then PBEsol, with the search for lower states, in our DFT code, 6 runs (109 atoms): 285 to 722 s each on 8 vCPUs (AMD EPYC 9755).", "single points in HSE06, then DD-PBE0, with the search for lower states, in our DFT code, 6 runs (109 atoms): 47 to 100 s each on one H100.", "relaxations of the film with the guest taken out, in r²SCAN at the searches' cutoff, in our DFT code, 2 runs (108 atoms): 110 to 117 s each on 4 vCPUs (AMD EPYC 9755)."]}